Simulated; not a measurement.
{"formula": "Ag2CO3", "space_group": "P2_1/m", "property": "point defect", "of": {"defect": "O vacancy", "site": ["O", "4f", 0.2915, 0.6348, 0.4066]}, "method": {"name": "DD-RSH-CAM supercell at one k-point, with the atoms held where r²SCAN left them after a search in PBEsol, and corrected for its size", "program": "VASP 6.6.1, with our DFT code for the band gap and the permittivities, and pydefect 0.10.1 for the correction", "known_error": "Seven anion vacancies' levels were 0.2 eV from measured ones on average."}, "notes": ["Only the nearest neighbours are listed, so longer bonds may be left out.", "In our tests on nine oxides of Zn, Cd or main-group metals, DD-RSH-CAM's gap was always wider than the measured one, by 0.7 eV on average. So this gap may be too wide, and levels may lie nearer one edge or both than is given.", "The remaining notes are on the crystal's structure and ground state.", "r²SCAN puts Cu's and Ag's filled d levels too high, so such a compound's gap is typically 0.8 to 1.5 eV too narrow, and can close."], "caution": "Some of these results are doubtful; see the notes after them.", "structure": {"cell": {"a": 3.182, "b": 9.643, "c": 4.901, "beta": 93.57}, "sites": [["Ag", "4f", 0.2359, 0.0716, 0.2007], ["C", "2e", 0.7958, 0.25, 0.715], ["O", "2e", 0.9721, 0.25, 0.9607], ["O", "4f", 0.2915, 0.6348, 0.4066]], "relaxed_in": "r²SCAN", "starting_structure": "a measured one from the Crystallography Open Database"}, "values": {"host_band_gap_eV": 3.06, "stable_charges": [0], "further_charges_may_be_stable": true, "transition_levels": []}, "ground_state": {"method": "r²SCAN", "program": "our DFT code", "energy_above_hull_meV_per_atom": 0, "magnetic_order": "none"}, "notes_on_the_results": {"notes": ["Charges from +2 to 0 were calculated, in a supercell of 72 atoms whose images lie 9.8 Å apart. There, at one mean-value k-point, away from Γ, VASP relaxed five defect structures with PBEsol, and then, with r²SCAN, the best at each charge that the defect held. A relaxation stops, often at its first step in the second functional, once it is predicted to gain under 4 meV more in the first or 8 meV in the second, and that gain is counted. One that runs out of steps may have up to 50 meV left. The size correction (after Kumagai and Oba) uses a static permittivity taken as 8.9 to 16.7 by axis. In our DFT code's perturbation theory with r²SCAN a polar vibration is too near zero in frequency to fix the permittivity, and that vibration is taken as real and very soft. Of two sites it is on the one that is lowest at a charge of +2, by 0.75 eV in PBEsol. Its other charges were started only there, and on another site its levels may differ.", "VASP then ran DD-RSH-CAM on one of the defect's structures and on the perfect cell, with the atoms held. Those are the states that were stable in r²SCAN or might become so, and the hybrid hasn't tested any other charge. The valence-band top is the perfect cell's highest level, moved by r²SCAN's step from its k-point to the true top, and the gap of 3.1 eV is DD-RSH-CAM's by our DFT code. DD-RSH-CAM's share of exact exchange falls from 100% at short range to 24% at long range, which is the inverse of the crystal's electronic permittivity, and is half way between at 0.3 Å.", "The defect is neutral at every Fermi level, with no level found in the gap. No positive state was found to be stable in the gap. No negative state was found to be stable in the gap.", "Counting from the valence-band top, the study from r²SCAN's energies, in HSE06's gap of 1.9 eV, has no level in the gap.", "At a charge of 0, one Ag atom nearby moves 1.0 Å towards the site, and then has 1 C at 2.12 Å, 1 O at 2.32 Å and 4 Ag at 2.83 to 3.08 Å.", "At a charge of 0, DD-RSH-CAM leaves a force of 1.3 eV/Å, net of any in the perfect cell, on an atom, so that state might gain up to some tenths of an eV by relaxing.", "No run was made at a negative charge, since the search stops where PBEsol shows no level of the defect's own for more electrons, so such a state isn't ruled out."]}, "run_times": {"this_property": ["Our DFT code, r²SCAN DFPT permittivity and Born charges with their ground state (12 atoms, 96 k-points, further k-points of its own for the field's response): 2.6 min on 4 vCPUs (Intel Xeon Platinum 8259CL).", "Our DFT code, RPA@r²SCAN dielectric matrix at one q-point with its ground state (12 atoms, 4 k-points, 626 empty bands, 150 eV screening cutoff): 17 s on 16 vCPUs (AMD EPYC).", "Our DFT code, DD-RSH-CAM single point (12 atoms, 108 k-points): 67 s on 16 vCPUs (Intel Xeon).", "Our DFT code, DD-RSH-CAM's screened stand-in single point with band energies (12 atoms, 108 k-points, bands at 5 k-points): 75 s on 16 vCPUs (AMD EPYC).", "Our DFT code, r²SCAN single point (12 atoms, 56 k-points): 8 s on 4 vCPUs (Intel Xeon 6975P-C).", "Our DFT code, HSE06 single point with band energies (12 atoms, 108 k-points, bands at 5 k-points): 65 s on 16 vCPUs (AMD EPYC).", "Our DFT code, r²SCAN single point with band energies (12 atoms, 135 k-points, bands at 4 k-points): 7 s on 4 vCPUs (Intel Xeon).", "Our DFT code, r²SCAN DFPT Γ-point phonons, permittivity and Born charges with their ground state (12 atoms, 96 k-points, further k-points of its own for the field's response): 5.8 min on 4 vCPUs (Intel Xeon Platinum 8375C).", "Our DFT code, r²SCAN DFPT Γ-point phonons with their ground state (12 atoms, 432 k-points): 5 s on one H100 GPU.", "pydefect, finite-size charge corrections, 4 runs: 2 to 3 s each on 4 vCPUs, summing to 10 s.", "Its runs, timed or not, include those on the perfect crystal, and the semilocal search for the defect's structures."]}}